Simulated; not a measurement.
{"material": "amorphous Sb₂₇Sn₈Se₆₅", "nominal_atomic_percent": {"Sb": 27.0, "Se": 65.0, "Sn": 8.0}, "how_its_cells_were_made": "A learned potential (a NEP) cooled 6 melts of about 100 atoms (starting temperature 1200 K) at 0.7 K/ps, under 0.3 GPa, and another, PET-MAD, annealed them. VASP, in r²SCAN+rVV10 without spin, then relaxed each glass's atoms and volume at 0 K. The melts were cooled under a load, which was chosen to bring six trial glasses near their measured densities. So fast a quench leaves more disorder than a real glass has, and the composition may really crystallise or unmix.", "cell": "Number 5 of 6. One cell's values scatter about the glass's.", "atoms_in_the_cell": {"Sb": 26, "Se": 63, "Sn": 8}, "structure": {"method": "A learned potential's quench, last relaxed in r²SCAN+rVV10 by our DFT code.", "cubic_cell_side_angstrom": 14.269, "positions_angstrom": {"Sb": [[0.73, 4.52, 1.79], [0.56, 1.55, 4.03], [5.16, 5.16, 12.94], [6.78, 13.99, 9.86], [10.43, 1.91, 4.36], [10.07, 13.38, 7.07], [8.0, 5.58, 1.7], [13.06, 8.0, 13.61], [11.54, 9.17, 5.03], [5.28, 3.65, 8.74], [12.9, 11.42, 9.94], [8.9, 6.18, 5.46], [5.12, 7.0, 5.04], [3.25, 0.38, 12.74], [11.69, 4.4, 13.25], [7.1, 1.87, 1.66], [4.38, 13.21, 2.02], [2.47, 8.83, 11.96], [12.81, 1.6, 7.72], [13.6, 11.23, 2.33], [8.65, 2.84, 11.81], [4.45, 10.45, 9.33], [13.06, 5.86, 10.0], [3.17, 4.34, 5.12], [1.03, 7.75, 8.17], [7.28, 13.41, 4.48]], "Se": [[0.96, 8.19, 0.81], [4.35, 8.53, 13.81], [1.37, 10.51, 0.78], [10.47, 10.85, 10.66], [3.85, 12.58, 5.32], [7.4, 6.32, 12.31], [6.82, 10.36, 10.55], [3.36, 6.14, 7.01], [10.77, 6.68, 11.08], [0.22, 5.84, 12.22], [8.85, 0.01, 2.53], [10.98, 0.51, 9.15], [2.87, 2.93, 13.29], [5.26, 2.97, 6.27], [7.75, 12.47, 8.0], [2.11, 9.73, 6.92], [5.5, 4.91, 1.29], [12.33, 11.02, 6.88], [1.14, 3.02, 6.21], [11.27, 3.61, 6.51], [8.33, 9.22, 14.25], [12.5, 3.32, 10.31], [13.69, 8.95, 3.69], [8.88, 11.35, 5.19], [0.82, 13.61, 7.94], [7.41, 2.13, 9.0], [12.62, 13.59, 1.54], [2.89, 11.29, 11.24], [8.05, 6.93, 8.74], [6.33, 11.45, 2.6], [7.72, 7.56, 3.55], [10.86, 14.24, 13.48], [12.33, 0.26, 5.34], [13.55, 11.6, 12.52], [8.92, 0.21, 12.01], [7.85, 3.68, 3.53], [6.12, 2.79, 12.35], [1.73, 13.78, 0.39], [9.56, 5.34, 9.51], [4.33, 13.65, 9.22], [9.57, 3.26, 0.08], [12.99, 7.2, 6.88], [3.63, 8.41, 3.42], [5.28, 1.03, 3.37], [13.55, 2.61, 14.03], [10.34, 10.9, 3.37], [13.9, 8.99, 10.11], [2.4, 2.68, 2.47], [1.91, 4.18, 9.66], [3.19, 2.15, 9.44], [8.64, 1.18, 6.08], [8.46, 11.55, 14.11], [11.67, 9.86, 0.81], [5.92, 9.08, 6.4], [13.04, 3.27, 3.07], [10.96, 6.29, 3.88], [1.15, 12.3, 3.98], [9.36, 8.12, 7.15], [12.0, 6.19, 0.89], [5.53, 13.95, 14.12], [0.94, 6.04, 4.0], [3.86, 7.92, 9.95], [0.56, 0.56, 11.1]], "Sn": [[10.88, 11.56, 13.12], [12.99, 5.18, 5.17], [4.82, 10.39, 4.5], [6.51, 8.75, 12.5], [3.12, 0.6, 7.01], [0.48, 11.64, 6.36], [0.67, 3.11, 11.75], [13.72, 14.15, 13.38]]}}, "density": {"method": "The volume that VASP's r²SCAN+rVV10 gave after the learned potential's quench.", "known_error": "It was about 4% under the measured density in 32 chalcogenide glasses and films.", "g_per_cm3": 5.2}, "thermal_conductivity": {"method": "Calculated by the harmonic theory of Allen and Feldman, in r²SCAN+rVV10 without spin, by our plane-wave PAW DFT code. That relaxed the cell's atoms again at its volume, to 0.003 eV/Å, and found its force constants by perturbation theory, at 300 eV and Γ. They were interpolated to 4×4×4 wavevectors. The long-ranged forces of the Born charges are left out in this cell, where the filled and empty levels at that k-point, which may be a defect's, lie within 0.5 eV, and the levels there are smeared by 0.05 eV. A mode's diffusivity sums its couplings to the others by the heat flux, and we gave that sum's delta function a Gaussian's standard deviation of 0.35 meV, which is four spacings of the lower half of the modes. The modes have Bose–Einstein statistics, and the structure is frozen at every temperature. Anharmonicity, the long free paths of sound waves, any electrons' heat and a film's interfaces are left out.", "known_error": "It usually reads low, and it failed its check on changes. For about 35 chalcogenide glasses and films at room temperature, it gave a median of about 0.75 of the measured value, and 0.6 to 1.15 for eight in ten. Most bulk selenides read about 0.7, as did Ge₂Sb₂Te₅, the best-measured film, while one laboratory's films and two Te-rich glasses mostly read high. It followed the changes among bulk Ge–Ga–Se glasses, but among like tellurides it did worse than assuming none. Other temperatures are unchecked, and many such glasses soften or crystallise below 600 K.", "at_300_k_w_per_m_k": 0.183, "along_x_y_and_z_at_300_k_w_per_m_k": [0.184, 0.185, 0.18], "by_temperature_w_per_m_k": {"100 K": 0.164, "150 K": 0.175, "200 K": 0.18, "250 K": 0.182, "300 K": 0.183, "400 K": 0.184, "500 K": 0.185, "600 K": 0.185}}, "run_times": ["r²SCAN+rVV10 relaxation, perturbation theory and Allen–Feldman sums in our DFT code (97 atoms): 851 s on 16 vCPUs (AMD EPYC)."]}